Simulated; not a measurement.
{"material": "amorphous Ta₀.₉Sn₀.₁O₂.₄₅ on 4H-SiC", "family": "amorphous insulators on GaN and silicon carbide", "design": {"channel": "4H-SiC", "host": "Ta", "guest": "Sn", "share": 0.1, "nitrogen": 0}, "what": "one cell of amorphous Ta₀.₉Sn₀.₁O₂.₄₅", "formula": "Sn3Ta26O71", "method": "Quenched from the melt with the learned potential PET-MAD, which also gave the vibrations, and relaxed with its cell in r²SCAN (our DFT code). The gap with vibrations is from one snapshot, so its difference from the gap at rest is noisy. A gap is at Γ. It passes over one filled level for every 20 anions, and up to as many empty ones that are spread over fewer than ten atoms. The optical permittivity is from r²SCAN in VASP.", "check_against_measurements": {"summary": "Barriers for holes were compared with 18 photoemission values from three groups, mostly of simple oxides on GaN. A change of insulator within one group's values was 0.63 eV off, against 1.03 eV for predicting no change, but among the metal oxides alone it was hardly better than predicting no change. Barriers for electrons failed the same check (1.6 eV off, no better than no change), and oxynitrides, the interface's own dipole and the other properties are unchecked.", "properties": {"barrier for holes": {"bar": "missed, with an error in a change of 0.63 eV, where 0.5 was allowed and predicting no change gives 1.03", "least_change_taken_as_resolved": "0.65 eV"}}, "failed": {"barrier for electrons": "an error in a change of 1.63 eV, against a bar of 0.50 and 1.60 for predicting no change"}}, "known_limit": "Against 12 measured cases on GaN and SiC, ten of this method's conduction edges were within about 0.8 eV, as often high as low. MgO's was about 3 eV too low, and that of an oxide of Al and Ti 1.5 eV too high. So a change in the barrier for electrons between insulators was no better than predicting none.", "caveats": ["By our own rule, a cell is partly crystallised if its cations' strongest Bragg peak is over half a perfect crystal's. Glassy ones have 0.15 to 0.4 of it, and some lie between.", "The hybrid's gaps of these glasses can miss those of real films by about 2 eV either way. Silica's is 9.9 eV against a measured 8.9 (Afanas'ev and Stesmans, 2000), and MgO's barriers on GaN are 2.3 eV for holes and 0.1 for electrons, against a measured 1.2 and 2.8 (Supardan and colleagues, 2019)."], "quench_ps": 13.8, "partly_crystallised": false, "density_g_cm3": 6.645, "optical_permittivity_zz": 3.668, "gap_ev": {"r2scan": 3.938, "hse06": 5.019, "dielectric_dependent_pbe0": 6.0, "dielectric_dependent_pbe0_with_vibrations": 5.808}, "cations": {"Sn": {"anions_around": 5.333, "median_bond_angstrom": 2.015}, "Ta": {"anions_around": 5.462, "median_bond_angstrom": 1.945}}, "largest_force_left_ev_angstrom": 0.025, "structure_from_learned_potential": {"lattice_angstrom": [[11.611, 0.0, 0.0], [0.0, 11.611, 0.0], [0.0, 0.0, 11.611]], "sites_fractional": [["O", 0.5751, 0.8411, 0.3739], ["Ta", 0.4412, 0.8177, 0.292], ["O", 0.6767, 0.0111, 0.6522], ["O", 0.9487, 0.8173, 0.4558], ["Ta", 0.1669, 0.2449, 0.4355], ["O", 0.728, 0.7764, 0.5742], ["O", 0.8102, 0.5321, 0.0727], ["Ta", 0.4911, 0.3962, 0.083], ["O", 0.9462, 0.5617, 0.4725], ["O", 0.3374, 0.051, 0.8798], ["Ta", 0.3858, 0.9336, 0.9953], ["O", 0.1779, 0.1997, 0.769], ["O", 0.0426, 0.0265, 0.3774], ["O", 0.0101, 0.7066, 0.0523], ["O", 0.6303, 0.2801, 0.0508], ["Ta", 0.4342, 0.7593, 0.7294], ["Ta", 0.9047, 0.9395, 0.3564], ["Ta", 0.1871, 0.9374, 0.4076], ["O", 0.2919, 0.051, 0.1046], ["Ta", 0.1002, 0.2672, 0.9069], ["O", 0.3264, 0.7187, 0.3574], ["O", 0.7183, 0.4076, 0.8415], ["O", 0.7622, 0.0487, 0.0144], ["Sn", 0.4135, 0.1537, 0.4978], ["O", 0.2567, 0.0949, 0.4411], ["O", 0.0183, 0.9347, 0.0619], ["O", 0.767, 0.9649, 0.4371], ["O", 0.5115, 0.2534, 0.3968], ["O", 0.2156, 0.2336, 0.2688], ["O", 0.9725, 0.6162, 0.2438], ["O", 0.8971, 0.0686, 0.654], ["O", 0.1213, 0.9867, 0.5779], ["Ta", 0.1351, 0.8424, 0.6676], ["O", 0.5264, 0.0357, 0.0036], ["O", 0.7638, 0.1951, 0.4882], ["O", 0.345, 0.9343, 0.3486], ["O", 0.5831, 0.6868, 0.7605], ["O", 0.3786, 0.5047, 0.4225], ["O", 0.1428, 0.8649, 0.2633], ["O", 0.1949, 0.8124, 0.5099], ["Ta", 0.6224, 0.5772, 0.319], ["Ta", 0.1344, 0.7951, 0.114], ["Sn", 0.5574, 0.3684, 0.7768], ["O", 0.0866, 0.9571, 0.7775], ["O", 0.8933, 0.8304, 0.2304], ["O", 0.8909, 0.407, 0.2458], ["O", 0.3915, 0.6172, 0.657], ["O", 0.5974, 0.6286, 0.4703], ["Ta", 0.6385, 0.1416, 0.9656], ["Ta", 0.0022, 0.4924, 0.343], ["O", 0.5095, 0.2145, 0.8598], ["O", 0.3786, 0.1199, 0.66], ["O", 0.8543, 0.038, 0.2281], ["O", 0.5332, 0.0376, 0.4767], ["O", 0.085, 0.1979, 0.5658], ["O", 0.3872, 0.3546, 0.7189], ["O", 0.9819, 0.1716, 0.8462], ["Ta", 0.8653, 0.945, 0.0955], ["Ta", 0.6327, 0.9173, 0.5216], ["O", 0.0032, 0.3925, 0.8743], ["O", 0.1998, 0.4876, 0.5992], ["O", 0.2405, 0.8507, 0.0069], ["Sn", 0.8932, 0.6993, 0.5644], ["O", 0.7386, 0.1769, 0.8315], ["O", 0.0142, 0.7383, 0.6781], ["O", 0.0971, 0.2215, 0.0612], ["O", 0.4131, 0.2588, 0.1183], ["Ta", 0.7464, 0.1596, 0.6507], ["O", 0.4941, 0.4411, 0.9317], ["O", 0.7943, 0.8007, 0.0475], ["O", 0.723, 0.2545, 0.2457], ["O", 0.3042, 0.3028, 0.5022], ["O", 0.6859, 0.4379, 0.3978], ["O", 0.8577, 0.29, 0.6857], ["Ta", 0.3469, 0.4706, 0.586], ["O", 0.4443, 0.8623, 0.136], ["O", 0.618, 0.4571, 0.1793], ["Ta", 0.6691, 0.2798, 0.3907], ["O", 0.4962, 0.8449, 0.6127], ["Ta", 0.8504, 0.3182, 0.842], ["O", 0.4434, 0.8348, 0.8799], ["O", 0.6125, 0.2514, 0.6527], ["O", 0.2691, 0.2748, 0.9458], ["O", 0.7433, 0.6549, 0.2611], ["O", 0.7998, 0.5815, 0.6527], ["Ta", 0.3491, 0.189, 0.8005], ["Ta", 0.3095, 0.5749, 0.2841], ["Ta", 0.2579, 0.2013, 0.1169], ["Ta", 0.8664, 0.6752, 0.1305], ["O", 0.0436, 0.3381, 0.3954], ["Ta", 0.7801, 0.3765, 0.1343], ["O", 0.2279, 0.6707, 0.162], ["O", 0.8504, 0.2955, 0.0178], ["O", 0.3764, 0.4804, 0.1607], ["O", 0.4919, 0.6472, 0.2509], ["O", 0.2695, 0.7954, 0.739], ["Ta", 0.6474, 0.6181, 0.6286], ["O", 0.5708, 0.4763, 0.6431], ["Ta", 0.0476, 0.0945, 0.6912], ["O", 0.165, 0.5127, 0.3226]]}, "structure_after_r2scan": {"lattice_angstrom": [[11.608, -0.05, 0.144], [-0.05, 11.903, -0.024], [0.144, -0.024, 11.209]], "sites_fractional": [["O", 0.5763, 0.8412, 0.3761], ["Ta", 0.4425, 0.813, 0.298], ["O", 0.6707, 0.0226, 0.6553], ["O", 0.937, 0.8143, 0.4555], ["Ta", 0.1645, 0.2518, 0.4344], ["O", 0.7173, 0.7823, 0.5853], ["O", 0.8163, 0.5275, 0.0735], ["Ta", 0.4959, 0.3914, 0.0827], ["O", 0.9421, 0.569, 0.4824], ["O", 0.3399, 0.0621, 0.8868], ["Ta", 0.3846, 0.9435, 0.0019], ["O", 0.183, 0.1941, 0.7648], ["O", 0.0378, 0.0177, 0.3857], ["O", 0.014, 0.7014, 0.0428], ["O", 0.6332, 0.2737, 0.054], ["Ta", 0.4232, 0.7597, 0.7331], ["Ta", 0.9014, 0.9355, 0.3536], ["Ta", 0.184, 0.9362, 0.4108], ["O", 0.2926, 0.0529, 0.1202], ["Ta", 0.1038, 0.2682, 0.9028], ["O", 0.3277, 0.7129, 0.3668], ["O", 0.7255, 0.408, 0.8313], ["O", 0.7635, 0.042, 0.0019], ["Sn", 0.406, 0.1451, 0.4791], ["O", 0.2517, 0.0987, 0.4182], ["O", 0.0158, 0.9252, 0.0489], ["O", 0.7641, 0.9631, 0.4397], ["O", 0.51, 0.2533, 0.3953], ["O", 0.2076, 0.2507, 0.2617], ["O", 0.9729, 0.619, 0.2451], ["O", 0.9018, 0.0601, 0.6498], ["O", 0.1469, 0.987, 0.5882], ["Ta", 0.128, 0.8388, 0.6747], ["O", 0.5271, 0.0406, 0.0073], ["O", 0.7807, 0.1868, 0.4754], ["O", 0.3466, 0.9244, 0.3676], ["O", 0.5671, 0.6892, 0.7753], ["O", 0.3821, 0.501, 0.4187], ["O", 0.1395, 0.8629, 0.2626], ["O", 0.1726, 0.8067, 0.5084], ["Ta", 0.6179, 0.5751, 0.3202], ["Ta", 0.1337, 0.7907, 0.1111], ["Sn", 0.5697, 0.3608, 0.765], ["O", 0.0768, 0.9549, 0.7851], ["O", 0.8899, 0.8256, 0.2247], ["O", 0.8996, 0.4092, 0.2507], ["O", 0.39, 0.6195, 0.6531], ["O", 0.5912, 0.6361, 0.4732], ["Ta", 0.6428, 0.1402, 0.9637], ["Ta", 0.0031, 0.5, 0.3497], ["O", 0.52, 0.2095, 0.8474], ["O", 0.3798, 0.1181, 0.6507], ["O", 0.855, 0.0289, 0.2204], ["O", 0.5319, 0.0372, 0.4712], ["O", 0.0812, 0.1864, 0.5607], ["O", 0.3958, 0.3473, 0.715], ["O", 0.9837, 0.1743, 0.8431], ["Ta", 0.8634, 0.9349, 0.0833], ["Ta", 0.6277, 0.9216, 0.5266], ["O", 0.0086, 0.391, 0.8696], ["O", 0.207, 0.4807, 0.6128], ["O", 0.2396, 0.8588, 0.0077], ["Sn", 0.8816, 0.7043, 0.5718], ["O", 0.7425, 0.184, 0.8232], ["O", 0.9993, 0.7449, 0.6885], ["O", 0.0978, 0.2105, 0.0562], ["O", 0.413, 0.2586, 0.1183], ["Ta", 0.7652, 0.1547, 0.6403], ["O", 0.5033, 0.4301, 0.9259], ["O", 0.7968, 0.7903, 0.0367], ["O", 0.7221, 0.2703, 0.2643], ["O", 0.3021, 0.3004, 0.5014], ["O", 0.6761, 0.4433, 0.4107], ["O", 0.8715, 0.2856, 0.677], ["Ta", 0.3535, 0.469, 0.5882], ["O", 0.4422, 0.8665, 0.1406], ["O", 0.6206, 0.4559, 0.1793], ["Ta", 0.6643, 0.2873, 0.4208], ["O", 0.4883, 0.8464, 0.6155], ["Ta", 0.8562, 0.3211, 0.8376], ["O", 0.437, 0.8471, 0.88], ["O", 0.635, 0.2676, 0.6179], ["O", 0.2716, 0.28, 0.942], ["O", 0.7424, 0.6495, 0.2623], ["O", 0.7863, 0.5905, 0.6641], ["Ta", 0.3555, 0.1906, 0.794], ["Ta", 0.3116, 0.5777, 0.2807], ["Ta", 0.2586, 0.2006, 0.1127], ["Ta", 0.868, 0.6707, 0.1257], ["O", 0.0488, 0.3553, 0.416], ["Ta", 0.7834, 0.3755, 0.1435], ["O", 0.2333, 0.6744, 0.1575], ["O", 0.8514, 0.2957, 0.0185], ["O", 0.3812, 0.4812, 0.1554], ["O", 0.4927, 0.6497, 0.247], ["O", 0.2564, 0.7852, 0.7485], ["Ta", 0.6353, 0.6262, 0.6368], ["O", 0.5625, 0.4831, 0.646], ["Ta", 0.0522, 0.0898, 0.6952], ["O", 0.1658, 0.5205, 0.3222]]}, "run_times": ["r²SCAN and HSE06 on the channel's crystal in our DFT code (8 atoms): 8 s on 16 vCPUs (Intel Xeon).", "melt, quench and vibrations of the glass with PET-MAD, 6 runs (100 atoms): 911 to 2,819 s each on 4 vCPUs (AMD EPYC, Intel Xeon).", "r²SCAN relaxation of the glass in our DFT code, 6 runs (100 atoms): 251 to 577 s each on 16 vCPUs (Intel Xeon).", "levels of the glass in our DFT code, once with HSE06 and twice with dielectric-dependent PBE0, 6 runs (100 atoms): 369 to 763 s each on 16 vCPUs (Intel Xeon).", "melt and quench of the insulator on the channel with PET-MAD, 10 runs (273 atoms): 1,019 to 1,316 s each on 16 vCPUs (AMD EPYC).", "r²SCAN relaxation of the stack in our DFT code, 10 runs (369 atoms): 295 to 936 s each on 16 vCPUs (Intel Xeon)."]}